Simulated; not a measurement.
{"formula": "HfTi2NiPd3As4", "space_group": "Pm", "property": "Bader charges", "method": {"name": "r²SCAN, with Bader's analysis of the density", "program": "our DFT code", "known_error": "In our tests on over 100 crystals, our DFT code's and VASP's mean charges of an element differed by 0.01 e in the median, and by about 0.3 e at most, in perchlorates, where our DFT code's match a calculation with all the electrons."}, "notes": ["Sites are numbered by element in the order of the structure's list, and are given only where an element's atoms differ by 0.05 e or more.", "A Bader charge is not an oxidation state: in a salt it's usually smaller, and in an alloy it also counts how the atoms share the space.", "Our own script averages the atoms' charges, and gives any maximum of the density on a bond between two like atoms of a non-metal or metalloid to those atoms.", "Electrons between the atoms, as in an electride, count as an atom's unless the density has a maximum there.", "The values leave out spin–orbit coupling."], "values": {"mean_charges_e": {"Hf": 1.7, "Ti": 1.47, "Ni": -0.15, "Pd": -0.45, "As": -0.79}, "charges_of_unlike_sites_e": {"Ti1": 1.44, "Ti2": 1.51, "Pd1": -0.45, "Pd2": -0.38, "Pd3": -0.51, "As1": -0.69, "As2": -0.58, "As3": -0.8, "As4": -1.09}, "mean_basin_volumes_Å3": {"Hf": 13.3, "Ti": 10.6, "Ni": 12.7, "Pd": 18.0, "As": 20.4}}, "structure": {"cell": {"a": 6.436, "b": 3.782, "c": 7.511, "beta": 90.57}, "sites": [["Hf", "1a", 0, 0, 0], ["Ti", "1a", 0.5009, 0, 0.1273], ["Ti", "1b", 0.9179, 0.5, 0.6202], ["Ni", "1b", 0.8263, 0.5, 0.2517], ["Pd", "1a", 0.084, 0, 0.3697], ["Pd", "1a", 0.6078, 0, 0.735], ["Pd", "1b", 0.3119, 0.5, 0.8702], ["As", "1a", 0.1984, 0, 0.6791], ["As", "1a", 0.6914, 0, 0.4175], ["As", "1b", 0.233, 0.5, 0.1975], ["As", "1b", 0.71, 0.5, 0.9473]], "relaxed_in": "r²SCAN", "starting_structure": "a calculated one from the Open Quantum Materials Database"}, "ground_state": {"method": "r²SCAN", "program": "our DFT code", "energy_above_hull_meV_per_atom": 36, "magnetic_order": "none"}, "run_times": {"this_property": ["Our DFT code, r²SCAN single point with Bader charges (11 atoms, 480 k-points): 82 s on 16 vCPUs (Intel Xeon)."]}}